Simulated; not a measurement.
{"formula": "CdS", "space_group": "P6_3mc", "property": "quasiparticle band gap", "method": {"name": "G₀W₀ from r²SCAN, without phonons or spin–orbit coupling, but for the values that name the coupling", "program": "dft", "known_error": "In our tests on 44 semiconductors without heavy atoms, none an oxide, G₀W₀ from r²SCAN missed the measured band gap by 0.15 eV on average, and was more often too wide."}, "notes": ["For the gap with spin–orbit coupling, each band edge is moved as the coupling moves it in r²SCAN.", "The DFT code gives the quasiparticle levels, and our own scripts extrapolate them in plane waves and k-points and interpolate them onto a denser mesh of k-points.", "The remaining notes are on the crystal's structure and ground state.", "A crystal with this formula and space group has been made, but this one began from another, predicted structure, and needn't have the same arrangement of atoms."], "structure": {"cell": {"a": 4.141, "c": 13.489}, "sites": [["Cd", "2a", 0, 0, 0], ["Cd", "2b", "1/3", "2/3", 0.2502], ["S", "2a", 0, 0, 0.188], ["S", "2b", "1/3", "2/3", 0.4382]], "relaxed_in": "r²SCAN+rVV10", "starting_structure": "a calculated one from the Alexandria database"}, "values": {"band_gap_eV": 2.43, "gap_type": "direct", "valence_top_at": "Γ", "conduction_bottom_at": "Γ", "least_direct_gap_eV": 2.43, "numerical_error_eV": 0.07, "quasiparticle_weight_at_valence_top": 0.77, "quasiparticle_weight_at_conduction_bottom": 0.81, "gap_between_the_same_states_in_r²SCAN_eV": 1.64, "gap_between_the_same_states_with_bare_exchange_eV": 7.8, "band_gap_with_spin_orbit_eV": 2.42, "least_direct_gap_with_spin_orbit_eV": 2.42}, "measured": ["Measured on CdS (β, zincblende, F-43m): band gap 2.5 eV.", "Measured on CdS (zincblende, F-43m): band gap 2.4 eV (300 K, direct).", "Measured on CdS (phase not stated): band gap 2.4 eV (bulk macrocrystals).", "Measured on CdS (cubic, F-43m): band gap 2.5 eV (direct).", "Measured on CdS (phase not stated): band gap 2.42 eV (direct, bulk).", "Measured on CdS (sphalerite, F-43m): band gap 2.42 eV (298 K)."], "ground_state": {"method": "r²SCAN+rVV10", "program": "dft", "energy_above_hull_meV_per_atom": 0, "band_gap_eV": 1.56, "magnetic_order": "none"}, "notes_on_the_results": {"notes": ["G₀W₀ starts from r²SCAN without rVV10, whose gap on this structure is 1.62 eV.", "On 50 k-points, with the screening and the empty bands cut off at 100 eV, G₀W₀'s gap is an unconverged 2.22 eV. Extrapolating the mesh, from 32 and 50 points, changes that by +0.06 eV. Extrapolating the basis, by runs with harder PAW files and cutoffs of up to 260 eV on a coarser mesh, and by a remainder that is fitted to higher cutoffs in small cells, changes it by +0.16 eV. The numerical error is about ±0.07 eV, mostly from the basis.", "Spin–orbit coupling changes r²SCAN's gap by under 0.02 eV."]}, "run_times": {"this_property": ["G₀W₀@r²SCAN quasiparticle energies with their ground state, 6 runs (8 atoms): from 11 s (4 k-points, 507 bands, 100 eV screening cutoff) to 1.8 min (50 k-points, 507 bands, 100 eV screening cutoff) on 4 vCPUs (AMD EPYC), summing to 5.0 min.", "r²SCAN+rVV10 single point with band energies (8 atoms, 72 k-points, bands at 7 k-points): 12 s on 4 vCPUs (AMD EPYC).", "r²SCAN single point, 2 runs (8 atoms): 5 s (72 k-points) and 13 s (243 k-points) on 4 vCPUs (AMD EPYC).", "r²SCAN single point with band energies, 2 runs (8 atoms, 72 k-points): 8 s (bands at 46 k-points) and 9 s (bands at 3 k-points) on 4 vCPUs (AMD EPYC).", "r²SCAN+SOC single point with band energies (8 atoms, 72 k-points, with a search for the band edges over many further k-points): 13 s on 16 vCPUs (AMD EPYC).", "Together these used 27 vCPU-minutes."]}}